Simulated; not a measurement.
{"formula": "MgScInBr6", "space_group": "P312", "property": "refractive index and optical absorption", "method": {"name": "r²SCAN+rVV10 by independent particles, moved to HSE06's gap, without excitons, local fields, phonons or spin–orbit coupling", "program": "dft", "known_error": "In our tests on 54 crystals with direct gaps over 1.2 eV, it missed the refractive index measured below the gap by 3% on average, while Abbe numbers were about a quarter too high, and absorption near the edge was often only half the measured."}, "notes": ["The onsets share the error of HSE06's gap. In our tests on 31 oxides and halides of Zn, Cd, Ga, In, Ge, Sn or Sb, HSE06's gap was nearly always narrower than the measured one, by 0.55 eV on average.", "The remaining notes are on the crystal's structure and ground state.", "The gap of a halide in r²SCAN+rVV10 is typically 25 to 35% too narrow, by our tests."], "values": {"refractive_index_at_long_wavelengths": 1.99, "electronic_permittivity": 3.94, "refractive_index_at_589_nm": 2.08, "refractive_index_at_589_nm_by_polarisation": {"across c": 2.07, "along c": 2.1}, "birefringence_at_long_wavelengths": 0.02, "birefringence_at_589_nm": 0.032, "abbe_number": 13, "onset_of_direct_absorption_at_1_per_μm_eV": 3.24, "onset_above_band_gap_eV": 0.21, "onset_of_direct_absorption_at_10_per_μm_eV": 3.39, "direct_absorption_at_589_nm_per_μm": 0, "efficiency_of_an_ideal_solar_cell_0.5_μm_thick_by_direct_absorption_percent": 2.5}, "structure": {"cell": {"a": 6.882, "c": 6.968}, "sites": [["Mg", "1a", 0, 0, 0], ["Sc", "1c", "1/3", "2/3", 0], ["In", "1f", "2/3", "1/3", 0.5], ["Br", "6l", 0.04, 0.335, 0.2206]], "relaxed_in": "r²SCAN+rVV10", "starting_structure": "a calculated one from the Alexandria database"}, "ground_state": {"method": "r²SCAN+rVV10", "program": "dft", "energy_above_hull_meV_per_atom": 32, "magnetic_order": "none"}, "notes_on_the_results": {"notes": ["Every transition is moved up by 0.80 eV, which makes the least direct gap 3.12 eV, as in HSE06. The band gap in HSE06 is 3.03 eV, and without phonons nothing is absorbed between the two.", "The transition across r²SCAN+rVV10's least direct gap, at A, is forbidden or nearly so: its Kane energy 2|p|²/m is under 0.01 eV. The first transition at that point whose mean Kane energy is 1 eV or more lies 1.62 eV higher.", "The polarisations' onsets lie close together: their spread, from where one reaches 1 per μm to where all do, is 0.07 eV.", "Up to 10 eV, the mean ε₂, smoothed by 0.1 eV, has peaks of 2.7 at 3.6 eV, 4.9 at 5.5 eV and 4.5 at 7.2 eV.", "Sunlight (AM1.5G) offers 1.7 mA/cm² above the band gap of 3.03 eV, of which a film 500 nm thick on a mirror, with no reflection at its front, absorbs 1.0 by direct transitions. With only the radiative loss of a perfect absorber with that gap, a film's efficiency would be 2.5%."]}, "run_times": {"this_property": ["HSE06 single point with band energies (9 atoms, 4×4×4 k-mesh, bands at 1 k-point): 29 s on 16 vCPUs (Intel Xeon).", "r²SCAN+rVV10 single point with independent-particle optics (9 atoms, 4×4×4 k-mesh, 93 bands, k·p interpolation between the k-points): 57 s on 4 vCPUs (Intel Xeon).", "r²SCAN+rVV10 single point with independent-particle optics (9 atoms, 4×4×4 k-mesh, 1 k-point for the optics, 23 empty bands): 28 s on 4 vCPUs (Intel Xeon).", "Together these used 13 vCPU-minutes."]}}